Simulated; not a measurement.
{"film": "amorphous In–Ga–Zn oxide (In:Ga:Zn = 3:1:1)", "defect": "one added O", "series": "Added O atoms in amorphous In–Ga–Zn oxide (In:Ga:Zn = 3:1:1), from site to site", "method": "Plane-wave PAW DFT in our DFT code, at the one k-point (¼, ¼, ¼) and at the film's own fixed lattice. r²SCAN found the structures, with the middle of a smooth cutoff at 330 eV in the searches and then at 540 eV. HSE06, DD-PBE0 and HISS are single points at those structures, at 510 eV. DD-PBE0 has 1/ε∞ = 0.26 of exact exchange, by the film's calculated ε∞, and HISS is a double range-separated hybrid. An even number of electrons was relaxed without spin, and then tested for a lower magnetic state in r²SCAN, but in the hybrids only at a peroxide's saddles with a narrow gap. \"HSE06, relaxed\" is no single point, but has each structure converged again in HSE06. At each charge DFT relaxed starting structures about the site. Where a first round of those gave a form of the wanted sort, with an even number of electrons, a learned potential proposed more. The lowest form of that sort was taken, which needn't be the lowest in the cell. Where hops were searched, it then settled, step by step, into any lower minimum that it reaches with its charge kept, either over less than 0.2 eV or, if that minimum is no hop away, by a way no higher than its lowest hop. The film wasn't annealed about it. At −2 the added O is an oxide ion like the rest, and is taken to be the one that is left over when all O are matched to the perfect film's sites by the least movement. At 0 two O are bonded, as a peroxide. The first starts lay within about 3.5 Å of the chosen O, and were followed wherever they relaxed to. The charge −1, which has one hole within 4.2 Å of the added O, was searched from their forms. A single hole counts as trapped if two atoms have at least 0.45 of its spin in r²SCAN, by Hirshfeld's moments. r²SCAN tends to spread a hole, and to distort the film too little about it. It may find none where a hybrid would, and the hybrids' single points may bind one too weakly. That, or a missed form, would make the correlation energy U too low. So a hole was also relaxed in HSE06 directly, with the metals pushed back from one O near the defect, and the spin set there. It began from r²SCAN's lowest minimum, or from the form with no hole, and r²SCAN's starts may include its result. In \"HSE06, relaxed\", levels and comparisons between sites take the lower of the two forms, unless that hole went over 4.2 Å away. Where it's over 0.1 eV the lower, those comparisons leave out the other methods' values that involve this charge, as a film's means always do. They leave out those values in every method where HSE06's hole didn't stay at the defect, and r²SCAN's lies over 0.2 eV above one that spread or went elsewhere. A formation energy has the Fermi level at the same method's conduction edge, counts O from ½O₂ at rest, and has Kumagai and Oba's correction for a charge's images. A level (q/q′) is the Fermi level at which those charges' lowest forms tie. Unless they say otherwise, levels are counted from the same method's conduction edge in the perfect cell, with its atoms at rest, so a positive one is in the band. The valence edge is that cell's highest filled level, and a level under it means that the holes would rather be in the band. Two charges' forms may lie at different places, and what is calculated from both then includes the energy of that move. The edges are from a 2×2×2 mesh through Γ. Electrons that spread over more than a quarter of the atoms are the band's, and give no value. Atoms' charges and spins, lengths and harmonic wavenumbers are r²SCAN's, the last with all but the defect's own atoms held. A free energy adds the ideal gases, those atoms' modes and an O₂'s spin states, less the chosen O's three modes for each O of the film that those atoms include or replace, and no other change in the film's vibrations or edges. To see whether the glass itself had relaxed, each of r²SCAN's forms was undone and relaxed, which can miss a gain. A form one hop away wasn't, and may include one. It's the end of a hop that was recorded, and others may end lower. In, Ga and Zn count as bonded to O, F or N within 2.65, 2.35 and 2.5 Å, and to Cl within 0.35 more. Two anions are bonded within 2.1 Å, or 2.3 with Cl. A metal's count of O leaves out an added O₂. Its bond to O is broken or made if it passes that length by 0.15 Å on both sides. Coordinates are in Å from the middle of the defect's anions, or from the O that has most of a lone hole, as are a form's distances to the chosen site and to other forms. The film's change leaves out any atom that is added or taken out, with its bonds.", "film's_making": "The film is modelled by 8 cubic, periodic and stoichiometric cells of 168 atoms, with no surface and no hydrogen of their own. A learned potential cooled each from a melt, at 10 K/ps from 1,900 to 700 K, at no pressure. r²SCAN relaxed the cells to zero pressure, though a cube keeps a shear stress of about 1 GPa, and aged them: it put a vacancy (neutral, and +2) or a proton at each O, or a hydride beside each metal atom, relaxed, undid that and relaxed again, and kept any form that was over 0.04 eV lower with no O–O or metal–metal bond. A wider search can still find lower ones. A sputtered or ALD film isn't made so, and its structure may differ.", "known_errors": "At 30 sites of ten such defects in three compositions, r²SCAN's search was repeated with up to twice the starts and other random shakes. Of their 55 forms, 51 kept their energy within 0.05 eV. The other four differed by 0.3 to 0.5 eV (20 to 35% of r²SCAN's mean gap), two each way, so a search can miss a lower form. In cells four times as large, relaxed again in r²SCAN at the lower cutoff and with no new search, 55 formation energies moved by 0.13 eV, and 39 levels by 0.12 (root mean squares; both about 9% of that gap). Those of charged added O, of two holes and of two trapped electrons moved by up to 0.5. At the same structures, 16 r²SCAN levels differed in VASP by 0.04 eV, and 47 formation energies by 0.08 (root mean squares; 3 and 6% of that gap). From each method's conduction edge, 27 two-electron levels of added O, and of N, F or Cl in an O's place, lay on average 0.60 eV higher in r²SCAN than in the RPA with G₀W₀'s edge, and 0.42 higher in HSE06 (20 and 14% of G₀W₀'s gap). DD-PBE0's and HISS's differed from the RPA's by 2 and 4% of it (root mean squares).", "lab_check": "No energy or level of this defect in an amorphous film was compared with a measurement, so those and their trends with composition are unchecked. We found no sound measured energy of a peroxide of In, Ga or Zn. In crystals, the enthalpies of making Li₂O₂, SrO₂ and BaO₂ from their metals' oxides and O₂ were compared with measured ones, at 298 K and with r²SCAN's harmonic modes. HSE06's were too high by 0.29 eV for each added O (a root mean square; 49% of their size), which misses our bar of 0.2 eV, DD-PBE0's by 49%, HISS's by 41% and r²SCAN's by 27%. HSE06's changes between metals were off by 17% of the measured changes, within our bar of 50%. HSE06's gap of amorphous InGaZnO₄ is 21% under measured ones, and DD-PBE0's and HISS's are 8 to 9% over.", "cell": {"atoms": "In42 Ga14 Zn14 O98", "side_Å": 13.04, "film's_density_g/cm³": 6.27}, "site": "cell 6, site 71, an O that was chosen at random, apart from its cell's others", "cell's_gap_eV": {"r²SCAN": 1.22, "HSE06": 2.29, "DD-PBE0": 3.08, "HISS": 3.23, "HSE06, relaxed": 2.36}, "calculated_static_permittivity_in_the_correction": 13.9, "charges": [{"charge": "0", "starting_structures": "45", "it_is": "a peroxide ion", "bonds": ["O–O at 1.470 Å"], "its_anions": [{"atom": "O", "its_metals_(and_how_many_O_each_has)": "Ga at 1.89 Å (4 O), In at 2.23 Å (6 O)", "Bader_charge_e": -0.75}, {"atom": "O"}], "from_the_chosen_site_Å": 0.33, "film's_change": {"furthest_move": "O by 0.84 Å", "move_over_0.5_Å": "4 O", "bonds_broken": "1 In–O and 1 Zn–O"}, "its_own_atoms'_wavenumbers_cm⁻¹": [906, 552, 480, 359, 281, 222], "to_add_for_a_free_energy_eV": {"against": "0.2 bar of O₂"}}, {"charge": "−1", "starting_structures": "17, of which 1 shared their charge with a band, or had no bond to hold it, 3 trapped their charge on other atoms and 9 spread the hole over many atoms", "its_anions": [{"atom": "O", "Bader_charge_e": -1.29}], "atoms_with_at_least_0.1_of_the_hole's_spin": [{"atom": "O", "its_metals_(and_how_many_O_each_has)": "Zn at 1.86 Å (4 O), Zn at 2.03 Å (4 O), In at 2.16 Å (5 O)", "Bader_charge_e": -1.08, "spin": 0.35, "is_the_defect's_own_atom": false}, {"atom": "O", "Bader_charge_e": -1.18, "spin": 0.13, "from_the_first_Å": 3.27, "is_the_defect's_own_atom": false}, {"atom": "O", "its_metals_(and_how_many_O_each_has)": "Zn at 1.91 Å (4 O), Zn at 1.98 Å (4 O), In at 2.16 Å (6 O), In at 2.27 Å (5 O)", "Bader_charge_e": -1.23, "spin": 0.1, "from_the_first_Å": 2.6, "is_the_defect's_own_atom": false}], "from_the_chosen_site_Å": 6.94, "film's_change": {"furthest_move": "O by 1.55 Å", "move_over_0.5_Å": "4 O and 2 In", "bonds_broken": "3 In–O, 1 Ga–O and 1 Zn–O", "bonds_made": "4 In–O"}, "of_which_the_images'_correction_in_r²SCAN_eV": 0.06, "the_hole_as_it_relaxed_in_HSE06_directly,_with_that_method's_lengths_and_spins": {"its_anions": [{"atom": "O", "spin": 0.35}], "atoms_with_at_least_0.1_of_the_hole's_spin": [{"atom": "O", "its_metals_(and_how_many_O_each_has)": "In at 2.14 Å (5 O), In at 2.14 Å (6 O), In at 2.49 Å (6 O)", "spin": 0.62, "is_the_defect's_own_atom": false}, {"atom": "O", "spin": 0.35, "from_the_first_Å": 2.34, "is_the_defect's_own_atom": true}], "from_the_chosen_site_Å": 5.13, "from_the_other_charges'_forms_Å": {"0": 5.0, "−2": 0.0}, "film's_change": {"furthest_move": "O by 1.51 Å", "move_over_0.5_Å": "5 O and 1 In", "bonds_broken": "2 In–O, 1 Ga–O and 1 Zn–O", "bonds_made": "1 In–O and 1 Zn–O"}}}, {"charge": "−2", "starting_structures": "39", "it_is": "an oxide ion", "its_anions": [{"atom": "O", "its_metals_(and_how_many_O_each_has)": "In at 2.07 Å (5 O), In at 2.11 Å (5 O), In at 2.13 Å (5 O)", "Bader_charge_e": -1.3}], "from_the_chosen_site_Å": 5.14, "film's_change": {"furthest_move": "O by 1.56 Å", "move_over_0.5_Å": "4 O and 2 In", "bonds_broken": "4 In–O and 1 Zn–O", "bonds_made": "2 In–O and 1 Zn–O"}, "its_own_atoms'_wavenumbers_cm⁻¹": [570, 465, 246], "of_which_the_images'_correction_in_r²SCAN_eV": 0.32, "to_add_for_a_free_energy_eV": {"against": "0.2 bar of O₂"}}], "between_the_charges'_forms_in_r²SCAN_Å": {"0 and −1": 6.7, "0 and −2": 5.0, "−1 and −2": 2.9}, "levels_from_the_conduction_edge_eV": {"(0/−2)": {"HSE06, relaxed": -0.72}, "(0/−1)": {"HSE06, relaxed": -0.02}, "(−1/−2)": {"HSE06, relaxed": -1.42}}, "those_levels_over_the_valence_edge_eV": {"(0/−2)": {"HSE06, relaxed": 1.64}, "(0/−1)": {"HSE06, relaxed": 2.34}, "(−1/−2)": {"HSE06, relaxed": 0.94}}, "correlation_energy_U,_the_second_electron's_level_less_the_first's_eV": {"HSE06, relaxed": -1.4}, "stablest_of_these_charges_at_the_conduction_edge,_before_any_hop": {"r²SCAN": "−2", "HSE06": "−2", "DD-PBE0": "−2", "HISS": "−2", "HSE06, relaxed": "−2"}, "those_methods_agree_on_it": true, "notes": ["At charge −2, this is the form into which it settled while its hops were searched, 0.45 eV under the first search's lowest in r²SCAN.", "At charge −1, relaxing in HSE06 led to another structure, with a move of 0.9 Å, so that has no value.", "At charge −1, the film doesn't go back once the defect is undone, but in r²SCAN stays 0.14 eV over where it began.", "At charge −2, the film doesn't go back once the defect is undone, but in r²SCAN stays 0.14 eV over where it began.", "At charge −1, r²SCAN's search also reached a form that is 0.24 eV lower, but isn't counted, as it traps its charge on other atoms."], "note_on_the_runs": "A run of rough relaxations has up to four, with the time of all and the steps of the longest.", "run_times": ["rough r²SCAN relaxations of a search, in our DFT code, 48 runs (168 to 169 atoms): 131 to 1,212 s each on 4 vCPUs (AMD EPYC, Intel Xeon).", "relaxations with a learned potential, and not DFT, 2 runs (169 atoms): 6 s each on one shared H100.", "r²SCAN relaxation and single point, in our DFT code, 11 runs (168 to 169 atoms): 193 to 686 s each on 8 vCPUs (AMD EPYC, Intel Xeon).", "single points in HSE06, DD-PBE0, HISS, with the search for lower states, in our DFT code, 5 runs (169 atoms): 40 to 120 s each on one H100.", "HSE06 relaxation and single point, in our DFT code, 7 runs (169 atoms): 23 to 77 s each on one H100.", "r²SCAN force constants by finite differences, in our DFT code, 4 runs (168 to 169 atoms): 192 to 546 s each on 8 vCPUs (AMD EPYC, Intel Xeon).", "the molecule O₂ in each method, in our DFT code (2 atoms): 46 s on one H200.", "rough r²SCAN relaxations of a search, in our DFT code (168 atoms): 49 s on 8 vCPUs (AMD EPYC).", "single points in HSE06, DD-PBE0, HISS, with the search for lower states, in our DFT code (168 atoms): 42 s on one H200.", "HSE06 relaxation and single point, in our DFT code (168 atoms): 29 s on one H200.", "single points in r²SCAN, HSE06, DD-PBE0, HISS, with the search for lower states, in our DFT code (168 atoms): 120 s on one H200.", "single points in HSE06, with the search for lower states, in our DFT code (168 atoms): 41 s on one H200."]}